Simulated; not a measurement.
{"material": "amorphous La₀.₉Ca₀.₁O₁.₄₅ on GaN", "family": "amorphous insulators on GaN and silicon carbide", "design": {"channel": "GaN", "host": "La", "guest": "Ca", "share": 0.1, "nitrogen": 0}, "what": "one periodic stack of amorphous La₀.₉Ca₀.₁O₁.₄₅ and GaN(0001), with two interfaces", "formula": "Ca4Ga120La36H18N120O67", "method": "Quenched from the melt with the learned potential PET-MAD, and partly relaxed in r²SCAN with the channel's inner planes held. The barriers use this stack's line-up, HSE06 edges for the channel, and dielectric-dependent PBE0 edges for the vibrating glass. The channel is two mirrored halves, whose backs are capped with hydrogen and face each other across a gap.", "check_against_measurements": {"summary": "Barriers for holes were compared with 18 photoemission values from three groups, mostly of simple oxides on GaN. A change of insulator within one group's values was 0.63 eV off, against 1.03 eV for predicting no change, but among the metal oxides alone it was hardly better than predicting no change. Barriers for electrons failed the same check (1.6 eV off, no better than no change), and oxynitrides, the interface's own dipole and the other properties are unchecked.", "properties": {"barrier for holes": {"bar": "missed, with an error in a change of 0.63 eV, where 0.5 was allowed and predicting no change gives 1.03", "least_change_taken_as_resolved": "0.65 eV"}}, "failed": {"barrier for electrons": "an error in a change of 1.63 eV, against a bar of 0.50 and 1.60 for predicting no change"}}, "known_limit": "Against 12 measured cases on GaN and SiC, ten of this method's conduction edges were within about 0.8 eV, as often high as low. MgO's was about 3 eV too low, and that of an oxide of Al and Ti 1.5 eV too high. So a change in the barrier for electrons between insulators was no better than predicting none.", "caveats": ["By our own rule, a cell is partly crystallised if its cations' strongest Bragg peak is over half a perfect crystal's. Glassy ones have 0.15 to 0.4 of it, and some lie between.", "The hybrid's gaps of these glasses can miss those of real films by about 2 eV either way. Silica's is 9.9 eV against a measured 8.9 (Afanas'ev and Stesmans, 2000), and MgO's barriers on GaN are 2.3 eV for holes and 0.1 for electrons, against a measured 1.2 and 2.8 (Supardan and colleagues, 2019)."], "against_photoemission": "This very pair wasn't compared. In the check's La₂O₃ on GaN, the barrier for holes is 0.97 eV below one group's measured value. This design may miss by another amount.", "quench_ps": 13.8, "partly_crystallised": false, "strongest_bragg_peak_of_the_cations": 0.492, "barriers_ev": {"electrons": 1.402, "holes": 0.205}, "r2scan_gap_at_one_k_point_ev": 2.143, "largest_force_left_ev_angstrom": 0.19, "structure_from_learned_potential": {"lattice_angstrom": [[9.567, 5.524, 0.0], [-9.567, 5.524, 0.0], [0.0, 0.0, 49.816]], "sites_fractional": [["Ga", 0.0035, 0.5006, 0.553], ["Ga", 0.1634, 0.8278, 0.5624], ["Ga", 0.0093, 0.9997, 0.5643], ["Ga", 0.1582, 0.3252, 0.5633], ["Ga", 0.3319, 0.6597, 0.5656], ["Ga", 0.3382, 0.1719, 0.5654], ["Ga", 0.4961, 0.499, 0.5628], ["Ga", 0.6713, 0.8383, 0.5679], ["Ga", 0.4933, 0.9982, 0.5663], ["Ga", 0.6697, 0.346, 0.5627], ["Ga", 0.8351, 0.6687, 0.5539], ["Ga", 0.8227, 0.1731, 0.5643], ["N", 0.1722, 0.6664, 0.5491], ["N", 0.3292, 0.9985, 0.5513], ["N", 0.1703, 0.1664, 0.5504], ["N", 0.3272, 0.4946, 0.5505], ["N", 0.5008, 0.8317, 0.5533], ["N", 0.501, 0.3372, 0.5499], ["N", 0.6674, 0.6705, 0.5512], ["N", 0.8368, 0.0058, 0.5532], ["N", 0.6566, 0.1692, 0.551], ["N", 0.8378, 0.5032, 0.5474], ["N", 0.0017, 0.8342, 0.5486], ["N", 0.9943, 0.3294, 0.5493], ["Ga", 0.1709, 0.6697, 0.5097], ["Ga", 0.3344, 0.0014, 0.5119], ["Ga", 0.1681, 0.1666, 0.5114], ["Ga", 0.3319, 0.4993, 0.5114], ["Ga", 0.5005, 0.8337, 0.5127], ["Ga", 0.4989, 0.3329, 0.5111], ["Ga", 0.6635, 0.6676, 0.5105], ["Ga", 0.8337, 0.0003, 0.5126], ["Ga", 0.6646, 0.166, 0.5116], ["Ga", 0.8315, 0.4982, 0.508], ["Ga", 0.003, 0.8365, 0.5095], ["Ga", 0.9994, 0.3293, 0.5097], ["N", 0.0, 0.5, 0.4982], ["N", 0.1667, 0.8333, 0.4982], ["N", 0.0, 0.0, 0.4982], ["N", 0.1667, 0.3333, 0.4982], ["N", 0.3333, 0.6667, 0.4982], ["N", 0.3333, 0.1667, 0.4982], ["N", 0.5, 0.5, 0.4982], ["N", 0.6667, 0.8333, 0.4982], ["N", 0.5, 0.0, 0.4982], ["N", 0.6667, 0.3333, 0.4982], ["N", 0.8333, 0.6667, 0.4982], ["N", 0.8333, 0.1667, 0.4982], ["Ga", 0.0, 0.5, 0.4589], ["Ga", 0.1667, 0.8333, 0.4589], ["Ga", 0.0, 0.0, 0.4589], ["Ga", 0.1667, 0.3333, 0.4589], ["Ga", 0.3333, 0.6667, 0.4589], ["Ga", 0.3333, 0.1667, 0.4589], ["Ga", 0.5, 0.5, 0.4589], ["Ga", 0.6667, 0.8333, 0.4589], ["Ga", 0.5, 0.0, 0.4589], ["Ga", 0.6667, 0.3333, 0.4589], ["Ga", 0.8333, 0.6667, 0.4589], ["Ga", 0.8333, 0.1667, 0.4589], ["N", 0.1667, 0.6667, 0.4461], ["N", 0.3333, 1.0, 0.4461], ["N", 0.1667, 0.1667, 0.4461], ["N", 0.3333, 0.5, 0.4461], ["N", 0.5, 0.8333, 0.4461], ["N", 0.5, 0.3333, 0.4461], ["N", 0.6667, 0.6667, 0.4461], ["N", 0.8333, 1.0, 0.4461], ["N", 0.6667, 0.1667, 0.4461], ["N", 0.8333, 0.5, 0.4461], ["N", 0.0, 0.8333, 0.4461], ["N", 1.0, 0.3333, 0.4461], ["Ga", 0.1667, 0.6667, 0.4068], ["Ga", 0.3333, 1.0, 0.4068], ["Ga", 0.1667, 0.1667, 0.4068], ["Ga", 0.3333, 0.5, 0.4068], ["Ga", 0.5, 0.8333, 0.4068], ["Ga", 0.5, 0.3333, 0.4068], ["Ga", 0.6667, 0.6667, 0.4068], ["Ga", 0.8333, 1.0, 0.4068], ["Ga", 0.6667, 0.1667, 0.4068], ["Ga", 0.8333, 0.5, 0.4068], ["Ga", 0.0, 0.8333, 0.4068], ["Ga", 1.0, 0.3333, 0.4068], ["N", 0.0, 0.5, 0.394], ["N", 0.1667, 0.8333, 0.394], ["N", 0.0, 0.0, 0.394], ["N", 0.1667, 0.3333, 0.394], ["N", 0.3333, 0.6667, 0.394], ["N", 0.3333, 0.1667, 0.394], ["N", 0.5, 0.5, 0.394], ["N", 0.6667, 0.8333, 0.394], ["N", 0.5, 0.0, 0.394], ["N", 0.6667, 0.3333, 0.394], ["N", 0.8333, 0.6667, 0.394], ["N", 0.8333, 0.1667, 0.394], ["Ga", 0.0, 0.5, 0.3547], ["Ga", 0.1667, 0.8333, 0.3547], ["Ga", 0.0, 0.0, 0.3547], ["Ga", 0.1667, 0.3333, 0.3547], ["Ga", 0.3333, 0.6667, 0.3547], ["Ga", 0.3333, 0.1667, 0.3547], ["Ga", 0.5, 0.5, 0.3547], ["Ga", 0.6667, 0.8333, 0.3547], ["Ga", 0.5, 0.0, 0.3547], ["Ga", 0.6667, 0.3333, 0.3547], ["Ga", 0.8333, 0.6667, 0.3547], ["Ga", 0.8333, 0.1667, 0.3547], ["N", 0.1667, 0.6667, 0.3418], ["N", 0.3333, 1.0, 0.3418], ["N", 0.1667, 0.1667, 0.3418], ["N", 0.3333, 0.5, 0.3418], ["N", 0.5, 0.8333, 0.3418], ["N", 0.5, 0.3333, 0.3418], ["N", 0.6667, 0.6667, 0.3418], ["N", 0.8333, 1.0, 0.3418], ["N", 0.6667, 0.1667, 0.3418], ["N", 0.8333, 0.5, 0.3418], ["N", 0.0, 0.8333, 0.3418], ["N", 1.0, 0.3333, 0.3418], ["H", 0.3333, 1.0, 0.3214], ["H", 0.1667, 0.1667, 0.3214], ["H", 0.3333, 0.5, 0.3214], ["H", 0.5, 0.8333, 0.3214], ["H", 0.6667, 0.6667, 0.3214], ["H", 0.6667, 0.1667, 0.3214], ["H", 0.8333, 0.5, 0.3214], ["H", 0.0, 0.8333, 0.3214], ["H", 1.0, 0.3333, 0.3214], ["Ga", 0.0073, 0.5039, 0.0], ["Ga", 0.1695, 0.8337, 0.0069], ["Ga", 0.0056, 0.005, 0.9975], ["Ga", 0.1666, 0.3342, 0.0079], ["Ga", 0.3446, 0.664, 0.9994], ["Ga", 0.3371, 0.1693, 0.0085], ["Ga", 0.5002, 0.495, 0.9993], ["Ga", 0.6763, 0.838, 0.9977], ["Ga", 0.4914, 0.989, 0.9993], ["Ga", 0.6628, 0.323, 0.9987], ["Ga", 0.8331, 0.6573, 0.9974], ["Ga", 0.8315, 0.1651, 0.997], ["N", 0.1769, 0.6701, 0.0134], ["N", 0.3329, 0.0014, 0.0152], ["N", 0.1691, 0.1676, 0.0143], ["N", 0.3363, 0.4967, 0.0142], ["N", 0.5068, 0.8318, 0.0125], ["N", 0.5046, 0.3331, 0.0141], ["N", 0.6685, 0.6646, 0.0112], ["N", 0.8412, 0.0045, 0.0121], ["N", 0.6616, 0.1563, 0.012], ["N", 0.8332, 0.4923, 0.0123], ["N", 0.9994, 0.8325, 0.011], ["N", 0.9987, 0.3326, 0.0129], ["Ga", 0.168, 0.6651, 0.0529], ["Ga", 0.3351, 0.9997, 0.0545], ["Ga", 0.1649, 0.165, 0.0541], ["Ga", 0.3359, 0.5017, 0.0533], ["Ga", 0.5021, 0.8335, 0.0516], ["Ga", 0.5037, 0.3363, 0.0533], ["Ga", 0.6674, 0.6675, 0.051], ["Ga", 0.8334, 0.0007, 0.0512], ["Ga", 0.6664, 0.1653, 0.0513], ["Ga", 0.8327, 0.4991, 0.0515], ["Ga", 0.9971, 0.8328, 0.052], ["Ga", 0.9967, 0.3325, 0.0527], ["N", 0.0, 0.5, 0.065], ["N", 0.1667, 0.8333, 0.065], ["N", 0.0, 0.0, 0.065], ["N", 0.1667, 0.3333, 0.065], ["N", 0.3333, 0.6667, 0.065], ["N", 0.3333, 0.1667, 0.065], ["N", 0.5, 0.5, 0.065], ["N", 0.6667, 0.8333, 0.065], ["N", 0.5, 0.0, 0.065], ["N", 0.6667, 0.3333, 0.065], ["N", 0.8333, 0.6667, 0.065], ["N", 0.8333, 0.1667, 0.065], ["Ga", 0.0, 0.5, 0.1043], ["Ga", 0.1667, 0.8333, 0.1043], ["Ga", 0.0, 0.0, 0.1043], ["Ga", 0.1667, 0.3333, 0.1043], ["Ga", 0.3333, 0.6667, 0.1043], ["Ga", 0.3333, 0.1667, 0.1043], ["Ga", 0.5, 0.5, 0.1043], ["Ga", 0.6667, 0.8333, 0.1043], ["Ga", 0.5, 0.0, 0.1043], ["Ga", 0.6667, 0.3333, 0.1043], ["Ga", 0.8333, 0.6667, 0.1043], ["Ga", 0.8333, 0.1667, 0.1043], ["N", 0.1667, 0.6667, 0.1171], ["N", 0.3333, 1.0, 0.1171], ["N", 0.1667, 0.1667, 0.1171], ["N", 0.3333, 0.5, 0.1171], ["N", 0.5, 0.8333, 0.1171], ["N", 0.5, 0.3333, 0.1171], ["N", 0.6667, 0.6667, 0.1171], ["N", 0.8333, 1.0, 0.1171], ["N", 0.6667, 0.1667, 0.1171], ["N", 0.8333, 0.5, 0.1171], ["N", 0.0, 0.8333, 0.1171], ["N", 1.0, 0.3333, 0.1171], ["Ga", 0.1667, 0.6667, 0.1564], ["Ga", 0.3333, 1.0, 0.1564], ["Ga", 0.1667, 0.1667, 0.1564], ["Ga", 0.3333, 0.5, 0.1564], ["Ga", 0.5, 0.8333, 0.1564], ["Ga", 0.5, 0.3333, 0.1564], ["Ga", 0.6667, 0.6667, 0.1564], ["Ga", 0.8333, 1.0, 0.1564], ["Ga", 0.6667, 0.1667, 0.1564], ["Ga", 0.8333, 0.5, 0.1564], ["Ga", 0.0, 0.8333, 0.1564], ["Ga", 1.0, 0.3333, 0.1564], ["N", 0.0, 0.5, 0.1693], ["N", 0.1667, 0.8333, 0.1693], ["N", 0.0, 0.0, 0.1693], ["N", 0.1667, 0.3333, 0.1693], ["N", 0.3333, 0.6667, 0.1693], ["N", 0.3333, 0.1667, 0.1693], ["N", 0.5, 0.5, 0.1693], ["N", 0.6667, 0.8333, 0.1693], ["N", 0.5, 0.0, 0.1693], ["N", 0.6667, 0.3333, 0.1693], ["N", 0.8333, 0.6667, 0.1693], ["N", 0.8333, 0.1667, 0.1693], ["Ga", 0.0, 0.5, 0.2085], ["Ga", 0.1667, 0.8333, 0.2085], ["Ga", 0.0, 0.0, 0.2085], ["Ga", 0.1667, 0.3333, 0.2085], ["Ga", 0.3333, 0.6667, 0.2085], ["Ga", 0.3333, 0.1667, 0.2085], ["Ga", 0.5, 0.5, 0.2085], ["Ga", 0.6667, 0.8333, 0.2085], ["Ga", 0.5, 0.0, 0.2085], ["Ga", 0.6667, 0.3333, 0.2085], ["Ga", 0.8333, 0.6667, 0.2085], ["Ga", 0.8333, 0.1667, 0.2085], ["N", 0.1667, 0.6667, 0.2214], ["N", 0.3333, 1.0, 0.2214], ["N", 0.1667, 0.1667, 0.2214], ["N", 0.3333, 0.5, 0.2214], ["N", 0.5, 0.8333, 0.2214], ["N", 0.5, 0.3333, 0.2214], ["N", 0.6667, 0.6667, 0.2214], ["N", 0.8333, 1.0, 0.2214], ["N", 0.6667, 0.1667, 0.2214], ["N", 0.8333, 0.5, 0.2214], ["N", 0.0, 0.8333, 0.2214], ["N", 1.0, 0.3333, 0.2214], ["H", 0.3333, 1.0, 0.2419], ["H", 0.1667, 0.1667, 0.2419], ["H", 0.3333, 0.5, 0.2419], ["H", 0.5, 0.8333, 0.2419], ["H", 0.6667, 0.6667, 0.2419], ["H", 0.6667, 0.1667, 0.2419], ["H", 0.8333, 0.5, 0.2419], ["H", 0.0, 0.8333, 0.2419], ["H", 1.0, 0.3333, 0.2419], ["La", 0.5245, 0.0937, 0.9314], ["La", 0.0973, 0.425, 0.8823], ["O", 0.0129, 0.5494, 0.801], ["Ca", 0.2485, 0.6057, 0.8086], ["O", 0.5022, 0.5209, 0.5991], ["O", 0.0601, 0.0627, 0.963], ["O", 0.6145, 0.1009, 0.7609], ["La", 0.6568, 0.833, 0.8105], ["O", 0.6051, 0.8386, 0.8584], ["O", 0.5884, 0.6018, 0.8215], ["La", 0.6161, 0.2308, 0.6252], ["O", 0.9025, 0.6195, 0.6455], ["O", 0.9753, 0.3137, 0.7605], ["O", 0.4778, 0.4561, 0.9638], ["O", 0.6617, 0.3341, 0.8076], ["O", 0.4333, 0.1014, 0.6555], ["O", 0.9434, 0.0829, 0.663], ["La", 0.8157, 0.0776, 0.751], ["O", 0.2373, 0.3712, 0.7076], ["La", 0.5905, 0.3098, 0.7557], ["Ca", 0.4799, 0.8145, 0.6265], ["La", 0.0246, 0.5595, 0.7512], ["O", 0.7145, 0.429, 0.5966], ["O", 0.1342, 0.1054, 0.7604], ["O", 0.386, 0.1762, 0.9127], ["La", 0.423, 0.8549, 0.7559], ["O", 0.5214, 0.0911, 0.857], ["La", 0.5571, 0.0863, 0.6909], ["La", 0.8008, 0.49, 0.6835], ["O", 0.4888, 0.3652, 0.8594], ["La", 0.1736, 0.9775, 0.7271], ["La", 0.9631, 0.7295, 0.8894], ["O", 0.032, 0.9833, 0.6004], ["O", 0.7423, 0.5134, 0.9067], ["O", 0.7156, 0.8584, 0.9616], ["La", 0.6583, 0.6515, 0.9381], ["Ca", 0.4156, 0.3732, 0.8143], ["O", 0.868, 0.812, 0.7947], ["O", 0.4014, 0.8713, 0.9089], ["O", 0.4333, 0.8386, 0.8072], ["O", 0.2595, 0.5899, 0.8548], ["O", 0.8403, 0.1864, 0.9607], ["La", 0.7887, 0.7348, 0.7474], ["La", 0.2495, 0.9764, 0.625], ["O", 0.8163, 0.6046, 0.8551], ["O", 0.3194, 0.1294, 0.8199], ["La", 0.4761, 0.4558, 0.6908], ["O", 0.3019, 0.6247, 0.602], ["O", 0.7717, 0.0953, 0.7078], ["La", 0.9008, 0.0498, 0.9342], ["La", 0.6967, 0.3586, 0.8708], ["O", 0.0144, 0.5124, 0.7036], ["La", 0.9452, 0.3126, 0.8098], ["O", 0.899, 0.3183, 0.8558], ["O", 0.7657, 0.2825, 0.6652], ["O", 0.6012, 0.4466, 0.6525], ["La", 0.3193, 0.3276, 0.9306], ["La", 0.3756, 0.8224, 0.8649], ["La", 0.3092, 0.4328, 0.6254], ["O", 0.7278, 0.2184, 0.9041], ["La", 0.1334, 0.9727, 0.7941], ["O", 0.3093, 0.9861, 0.7677], ["La", 0.3223, 0.1212, 0.8676], ["O", 0.6907, 0.8424, 0.6054], ["O", 0.8003, 0.1952, 0.6003], ["O", 0.8276, 0.6273, 0.9614], ["O", 0.6898, 0.6477, 0.7028], ["La", 0.9998, 0.2986, 0.6866], ["La", 0.2257, 0.3597, 0.7572], ["O", 0.1899, 0.3737, 0.8052], ["O", 0.131, 0.457, 0.6532], ["O", 0.6322, 0.2864, 0.9628], ["O", 0.9034, 0.9381, 0.7232], ["La", 0.9128, 0.0844, 0.618], ["O", 0.4482, 0.5303, 0.9074], ["O", 0.8314, 0.8244, 0.9065], ["O", 0.0989, 0.2493, 0.9089], ["O", 0.2575, 0.6142, 0.7606], ["O", 0.4723, 0.9915, 0.6033], ["O", 0.0363, 0.7887, 0.7472], ["O", 0.0545, 0.5794, 0.9065], ["La", 0.0702, 0.5824, 0.6234], ["O", 0.4287, 0.5945, 0.6608], ["O", 0.178, 0.8805, 0.8654], ["O", 0.5547, 0.8894, 0.6711], ["La", 0.5879, 0.611, 0.8693], ["O", 0.0426, 0.5364, 0.9645], ["La", 0.8068, 0.5798, 0.8093], ["La", 0.2912, 0.6765, 0.6831], ["La", 0.522, 0.0915, 0.8086], ["O", 0.7909, 0.5227, 0.7584], ["O", 0.6433, 0.8405, 0.7611], ["La", 0.7602, 0.898, 0.686], ["O", 0.1273, 0.7779, 0.5975], ["O", 0.2479, 0.7655, 0.6478], ["O", 0.3977, 0.9346, 0.9668], ["O", 0.5751, 0.3122, 0.7093], ["O", 0.4431, 0.388, 0.7675], ["O", 0.1154, 0.2964, 0.5993], ["O", 0.3411, 0.8886, 0.7133], ["Ca", 0.7271, 0.0808, 0.8644], ["La", 0.2467, 0.7174, 0.9411], ["O", 0.3543, 0.6348, 0.9639], ["La", 0.7146, 0.6117, 0.6209], ["La", 0.8421, 0.4249, 0.9393], ["O", 0.367, 0.1869, 0.6018], ["O", 0.7514, 0.0829, 0.8165]]}, "structure_after_r2scan": {"lattice_angstrom": [[9.567, 5.524, 0.0], [-9.567, 5.524, 0.0], [0.0, 0.0, 49.816]], "sites_fractional": [["Ga", 0.0028, 0.5012, 0.5538], ["Ga", 0.1599, 0.8277, 0.5621], ["Ga", 0.0058, 0.0002, 0.5646], ["Ga", 0.1562, 0.3245, 0.5636], ["Ga", 0.3274, 0.6596, 0.5658], ["Ga", 0.3357, 0.1706, 0.5649], ["Ga", 0.491, 0.4974, 0.5631], ["Ga", 0.6668, 0.838, 0.5683], ["Ga", 0.4901, 0.9978, 0.5667], ["Ga", 0.6679, 0.3474, 0.5634], ["Ga", 0.8334, 0.6678, 0.5559], ["Ga", 0.8197, 0.1744, 0.5644], ["N", 0.1698, 0.6673, 0.5488], ["N", 0.3267, 0.9974, 0.551], ["N", 0.1678, 0.1657, 0.5502], ["N", 0.3233, 0.4947, 0.5503], ["N", 0.4976, 0.8315, 0.5532], ["N", 0.4992, 0.3374, 0.5498], ["N", 0.665, 0.6696, 0.5516], ["N", 0.8335, 0.0062, 0.5532], ["N", 0.6534, 0.17, 0.551], ["N", 0.8365, 0.5031, 0.5477], ["N", 0.9976, 0.8345, 0.5486], ["N", 0.9925, 0.3298, 0.5493], ["Ga", 0.1705, 0.6695, 0.5099], ["Ga", 0.334, 0.0011, 0.512], ["Ga", 0.1677, 0.1664, 0.5116], ["Ga", 0.3313, 0.4994, 0.5116], ["Ga", 0.5, 0.8337, 0.5131], ["Ga", 0.4989, 0.3331, 0.5114], ["Ga", 0.6638, 0.6677, 0.5112], ["Ga", 0.8332, 0.0004, 0.513], ["Ga", 0.6637, 0.1662, 0.512], ["Ga", 0.8316, 0.4986, 0.5087], ["Ga", 0.0017, 0.836, 0.51], ["Ga", 0.9993, 0.3297, 0.5101], ["N", 0.0, 0.5, 0.4982], ["N", 0.1667, 0.8333, 0.4982], ["N", 0.0, 0.0, 0.4982], ["N", 0.1667, 0.3333, 0.4982], ["N", 0.3333, 0.6667, 0.4982], ["N", 0.3333, 0.1667, 0.4982], ["N", 0.5, 0.5, 0.4982], ["N", 0.6667, 0.8333, 0.4982], ["N", 0.5, 0.0, 0.4982], ["N", 0.6667, 0.3333, 0.4982], ["N", 0.8333, 0.6667, 0.4982], ["N", 0.8333, 0.1667, 0.4982], ["Ga", 0.0, 0.5, 0.4589], ["Ga", 0.1667, 0.8333, 0.4589], ["Ga", 0.0, 0.0, 0.4589], ["Ga", 0.1667, 0.3333, 0.4589], ["Ga", 0.3333, 0.6667, 0.4589], ["Ga", 0.3333, 0.1667, 0.4589], ["Ga", 0.5, 0.5, 0.4589], ["Ga", 0.6667, 0.8333, 0.4589], ["Ga", 0.5, 0.0, 0.4589], ["Ga", 0.6667, 0.3333, 0.4589], ["Ga", 0.8333, 0.6667, 0.4589], ["Ga", 0.8333, 0.1667, 0.4589], ["N", 0.1667, 0.6667, 0.4461], ["N", 0.3333, 1.0, 0.4461], ["N", 0.1667, 0.1667, 0.4461], ["N", 0.3333, 0.5, 0.4461], ["N", 0.5, 0.8333, 0.4461], ["N", 0.5, 0.3333, 0.4461], ["N", 0.6667, 0.6667, 0.4461], ["N", 0.8333, 1.0, 0.4461], ["N", 0.6667, 0.1667, 0.4461], ["N", 0.8333, 0.5, 0.4461], ["N", 0.0, 0.8333, 0.4461], ["N", 1.0, 0.3333, 0.4461], ["Ga", 0.1667, 0.6667, 0.4068], ["Ga", 0.3333, 1.0, 0.4068], ["Ga", 0.1667, 0.1667, 0.4068], ["Ga", 0.3333, 0.5, 0.4068], ["Ga", 0.5, 0.8333, 0.4068], ["Ga", 0.5, 0.3333, 0.4068], ["Ga", 0.6667, 0.6667, 0.4068], ["Ga", 0.8333, 1.0, 0.4068], ["Ga", 0.6667, 0.1667, 0.4068], ["Ga", 0.8333, 0.5, 0.4068], ["Ga", 0.0, 0.8333, 0.4068], ["Ga", 1.0, 0.3333, 0.4068], ["N", 0.0, 0.5, 0.394], ["N", 0.1667, 0.8333, 0.394], ["N", 0.0, 0.0, 0.394], ["N", 0.1667, 0.3333, 0.394], ["N", 0.3333, 0.6667, 0.394], ["N", 0.3333, 0.1667, 0.394], ["N", 0.5, 0.5, 0.394], ["N", 0.6667, 0.8333, 0.394], ["N", 0.5, 0.0, 0.394], ["N", 0.6667, 0.3333, 0.394], ["N", 0.8333, 0.6667, 0.394], ["N", 0.8333, 0.1667, 0.394], ["Ga", 0.0, 0.5, 0.3547], ["Ga", 0.1667, 0.8333, 0.3547], ["Ga", 0.0, 0.0, 0.3547], ["Ga", 0.1667, 0.3333, 0.3547], ["Ga", 0.3333, 0.6667, 0.3547], ["Ga", 0.3333, 0.1667, 0.3547], ["Ga", 0.5, 0.5, 0.3547], ["Ga", 0.6667, 0.8333, 0.3547], ["Ga", 0.5, 0.0, 0.3547], ["Ga", 0.6667, 0.3333, 0.3547], ["Ga", 0.8333, 0.6667, 0.3547], ["Ga", 0.8333, 0.1667, 0.3547], ["N", 0.1667, 0.6667, 0.3418], ["N", 0.3333, 1.0, 0.3418], ["N", 0.1667, 0.1667, 0.3418], ["N", 0.3333, 0.5, 0.3418], ["N", 0.5, 0.8333, 0.3418], ["N", 0.5, 0.3333, 0.3418], ["N", 0.6667, 0.6667, 0.3418], ["N", 0.8333, 1.0, 0.3418], ["N", 0.6667, 0.1667, 0.3418], ["N", 0.8333, 0.5, 0.3418], ["N", 0.0, 0.8333, 0.3418], ["N", 1.0, 0.3333, 0.3418], ["H", 0.3333, 1.0, 0.3214], ["H", 0.1667, 0.1667, 0.3214], ["H", 0.3333, 0.5, 0.3214], ["H", 0.5, 0.8333, 0.3214], ["H", 0.6667, 0.6667, 0.3214], ["H", 0.6667, 0.1667, 0.3214], ["H", 0.8333, 0.5, 0.3214], ["H", 0.0, 0.8333, 0.3214], ["H", 1.0, 0.3333, 0.3214], ["Ga", 0.0099, 0.5066, 0.9995], ["Ga", 0.1904, 0.8414, 0.999], ["Ga", 0.0105, 0.0046, 0.9969], ["Ga", 0.1681, 0.3352, 0.0072], ["Ga", 0.3438, 0.6641, 0.9999], ["Ga", 0.3401, 0.1733, 0.0079], ["Ga", 0.4998, 0.4943, 0.9991], ["Ga", 0.6778, 0.839, 0.9978], ["Ga", 0.486, 0.9876, 0.0005], ["Ga", 0.6629, 0.3219, 0.9988], ["Ga", 0.8367, 0.6588, 0.9971], ["Ga", 0.8345, 0.1658, 0.9964], ["N", 0.1782, 0.6712, 0.0131], ["N", 0.3364, 0.0076, 0.0161], ["N", 0.1707, 0.1689, 0.0141], ["N", 0.3375, 0.4971, 0.0145], ["N", 0.5078, 0.8337, 0.0124], ["N", 0.508, 0.3358, 0.0145], ["N", 0.6698, 0.6655, 0.0112], ["N", 0.8448, 0.0049, 0.0118], ["N", 0.663, 0.1546, 0.0119], ["N", 0.8343, 0.4918, 0.0121], ["N", 0.0108, 0.8333, 0.0092], ["N", 0.0003, 0.3338, 0.0127], ["Ga", 0.168, 0.6672, 0.0518], ["Ga", 0.3336, 0.9991, 0.0542], ["Ga", 0.165, 0.165, 0.0537], ["Ga", 0.3357, 0.5016, 0.0532], ["Ga", 0.502, 0.8336, 0.0516], ["Ga", 0.5037, 0.3362, 0.0532], ["Ga", 0.6678, 0.6674, 0.0506], ["Ga", 0.8344, 0.001, 0.0508], ["Ga", 0.6663, 0.1647, 0.0511], ["Ga", 0.833, 0.4991, 0.0511], ["Ga", 0.0012, 0.8328, 0.0501], ["Ga", 0.997, 0.333, 0.0522], ["N", 0.0, 0.5, 0.065], ["N", 0.1667, 0.8333, 0.065], ["N", 0.0, 0.0, 0.065], ["N", 0.1667, 0.3333, 0.065], ["N", 0.3333, 0.6667, 0.065], ["N", 0.3333, 0.1667, 0.065], ["N", 0.5, 0.5, 0.065], ["N", 0.6667, 0.8333, 0.065], ["N", 0.5, 0.0, 0.065], ["N", 0.6667, 0.3333, 0.065], ["N", 0.8333, 0.6667, 0.065], ["N", 0.8333, 0.1667, 0.065], ["Ga", 0.0, 0.5, 0.1043], ["Ga", 0.1667, 0.8333, 0.1043], ["Ga", 0.0, 0.0, 0.1043], ["Ga", 0.1667, 0.3333, 0.1043], ["Ga", 0.3333, 0.6667, 0.1043], ["Ga", 0.3333, 0.1667, 0.1043], ["Ga", 0.5, 0.5, 0.1043], ["Ga", 0.6667, 0.8333, 0.1043], ["Ga", 0.5, 0.0, 0.1043], ["Ga", 0.6667, 0.3333, 0.1043], ["Ga", 0.8333, 0.6667, 0.1043], ["Ga", 0.8333, 0.1667, 0.1043], ["N", 0.1667, 0.6667, 0.1171], ["N", 0.3333, 1.0, 0.1171], ["N", 0.1667, 0.1667, 0.1171], ["N", 0.3333, 0.5, 0.1171], ["N", 0.5, 0.8333, 0.1171], ["N", 0.5, 0.3333, 0.1171], ["N", 0.6667, 0.6667, 0.1171], ["N", 0.8333, 1.0, 0.1171], ["N", 0.6667, 0.1667, 0.1171], ["N", 0.8333, 0.5, 0.1171], ["N", 0.0, 0.8333, 0.1171], ["N", 1.0, 0.3333, 0.1171], ["Ga", 0.1667, 0.6667, 0.1564], ["Ga", 0.3333, 1.0, 0.1564], ["Ga", 0.1667, 0.1667, 0.1564], ["Ga", 0.3333, 0.5, 0.1564], ["Ga", 0.5, 0.8333, 0.1564], ["Ga", 0.5, 0.3333, 0.1564], ["Ga", 0.6667, 0.6667, 0.1564], ["Ga", 0.8333, 1.0, 0.1564], ["Ga", 0.6667, 0.1667, 0.1564], ["Ga", 0.8333, 0.5, 0.1564], ["Ga", 0.0, 0.8333, 0.1564], ["Ga", 1.0, 0.3333, 0.1564], ["N", 0.0, 0.5, 0.1693], ["N", 0.1667, 0.8333, 0.1693], ["N", 0.0, 0.0, 0.1693], ["N", 0.1667, 0.3333, 0.1693], ["N", 0.3333, 0.6667, 0.1693], ["N", 0.3333, 0.1667, 0.1693], ["N", 0.5, 0.5, 0.1693], ["N", 0.6667, 0.8333, 0.1693], ["N", 0.5, 0.0, 0.1693], ["N", 0.6667, 0.3333, 0.1693], ["N", 0.8333, 0.6667, 0.1693], ["N", 0.8333, 0.1667, 0.1693], ["Ga", 0.0, 0.5, 0.2085], ["Ga", 0.1667, 0.8333, 0.2085], ["Ga", 0.0, 0.0, 0.2085], ["Ga", 0.1667, 0.3333, 0.2085], ["Ga", 0.3333, 0.6667, 0.2085], ["Ga", 0.3333, 0.1667, 0.2085], ["Ga", 0.5, 0.5, 0.2085], ["Ga", 0.6667, 0.8333, 0.2085], ["Ga", 0.5, 0.0, 0.2085], ["Ga", 0.6667, 0.3333, 0.2085], ["Ga", 0.8333, 0.6667, 0.2085], ["Ga", 0.8333, 0.1667, 0.2085], ["N", 0.1667, 0.6667, 0.2214], ["N", 0.3333, 1.0, 0.2214], ["N", 0.1667, 0.1667, 0.2214], ["N", 0.3333, 0.5, 0.2214], ["N", 0.5, 0.8333, 0.2214], ["N", 0.5, 0.3333, 0.2214], ["N", 0.6667, 0.6667, 0.2214], ["N", 0.8333, 1.0, 0.2214], ["N", 0.6667, 0.1667, 0.2214], ["N", 0.8333, 0.5, 0.2214], ["N", 0.0, 0.8333, 0.2214], ["N", 1.0, 0.3333, 0.2214], ["H", 0.3333, 1.0, 0.2419], ["H", 0.1667, 0.1667, 0.2419], ["H", 0.3333, 0.5, 0.2419], ["H", 0.5, 0.8333, 0.2419], ["H", 0.6667, 0.6667, 0.2419], ["H", 0.6667, 0.1667, 0.2419], ["H", 0.8333, 0.5, 0.2419], ["H", 0.0, 0.8333, 0.2419], ["H", 1.0, 0.3333, 0.2419], ["La", 0.4934, 0.0849, 0.9312], ["La", 0.0879, 0.4118, 0.8781], ["O", 0.9726, 0.5622, 0.8028], ["Ca", 0.2081, 0.6121, 0.8091], ["O", 0.481, 0.5149, 0.5988], ["O", 0.065, 0.0658, 0.9623], ["O", 0.5769, 0.107, 0.7552], ["La", 0.6155, 0.8395, 0.8097], ["O", 0.5733, 0.85, 0.8579], ["O", 0.5403, 0.603, 0.8206], ["La", 0.5961, 0.2284, 0.6257], ["O", 0.8756, 0.6276, 0.6468], ["O", 0.9342, 0.3257, 0.7602], ["O", 0.4651, 0.4393, 0.9644], ["O", 0.6416, 0.3346, 0.8087], ["O", 0.4123, 0.1028, 0.6549], ["O", 0.9283, 0.0932, 0.6632], ["La", 0.78, 0.0862, 0.7513], ["O", 0.2103, 0.4132, 0.708], ["La", 0.544, 0.3099, 0.7554], ["Ca", 0.454, 0.8133, 0.6297], ["La", 0.984, 0.5672, 0.7521], ["O", 0.7103, 0.435, 0.5968], ["O", 0.0799, 0.1166, 0.7603], ["O", 0.3931, 0.1962, 0.9094], ["La", 0.3821, 0.8653, 0.7562], ["O", 0.4758, 0.0914, 0.857], ["La", 0.5284, 0.0885, 0.6925], ["La", 0.7651, 0.4966, 0.6849], ["O", 0.4251, 0.3637, 0.8605], ["La", 0.1304, 0.9852, 0.728], ["La", 0.9258, 0.7077, 0.8891], ["O", 0.0238, 0.9844, 0.6007], ["O", 0.7195, 0.5042, 0.9102], ["O", 0.7134, 0.8575, 0.9618], ["La", 0.6432, 0.6446, 0.9389], ["Ca", 0.3556, 0.3749, 0.8149], ["O", 0.8268, 0.8223, 0.7966], ["O", 0.3846, 0.8687, 0.9097], ["O", 0.3886, 0.8475, 0.8083], ["O", 0.272, 0.5969, 0.8555], ["O", 0.8485, 0.1888, 0.9602], ["La", 0.7543, 0.7425, 0.7481], ["La", 0.2318, 0.9738, 0.6249], ["O", 0.7564, 0.5895, 0.8571], ["O", 0.2645, 0.1302, 0.8222], ["La", 0.4445, 0.4712, 0.6921], ["O", 0.2856, 0.6262, 0.6017], ["O", 0.7525, 0.1047, 0.7074], ["La", 0.896, 0.0392, 0.9335], ["La", 0.6257, 0.3484, 0.8746], ["O", 0.9847, 0.5265, 0.7034], ["La", 0.8886, 0.3196, 0.8095], ["O", 0.8813, 0.3074, 0.8561], ["O", 0.7375, 0.2916, 0.6662], ["O", 0.5682, 0.4575, 0.6535], ["La", 0.3044, 0.3249, 0.9302], ["La", 0.3413, 0.831, 0.8646], ["La", 0.2893, 0.4451, 0.6267], ["O", 0.6865, 0.2085, 0.9048], ["La", 0.085, 0.9798, 0.793], ["O", 0.2815, 0.0136, 0.7675], ["La", 0.2562, 0.1186, 0.8686], ["O", 0.682, 0.8412, 0.6054], ["O", 0.7948, 0.1983, 0.6], ["O", 0.813, 0.6164, 0.9617], ["O", 0.6588, 0.6566, 0.7036], ["La", 0.9628, 0.3031, 0.6866], ["La", 0.1833, 0.3736, 0.7575], ["O", 0.1435, 0.382, 0.8063], ["O", 0.0967, 0.4526, 0.6521], ["O", 0.6211, 0.268, 0.9638], ["O", 0.8826, 0.9368, 0.722], ["La", 0.9028, 0.0855, 0.6185], ["O", 0.4071, 0.5365, 0.9103], ["O", 0.822, 0.8215, 0.909], ["O", 0.0977, 0.2259, 0.903], ["O", 0.2164, 0.6208, 0.762], ["O", 0.4653, 0.9902, 0.6033], ["O", 0.0039, 0.8005, 0.752], ["O", 0.0411, 0.5569, 0.9049], ["La", 0.0373, 0.5836, 0.6247], ["O", 0.4005, 0.6113, 0.6613], ["O", 0.1429, 0.8748, 0.8688], ["O", 0.5483, 0.9164, 0.6699], ["La", 0.5193, 0.6132, 0.8673], ["O", 0.0399, 0.5311, 0.9637], ["La", 0.761, 0.5817, 0.8107], ["La", 0.24, 0.6654, 0.6861], ["La", 0.4736, 0.0977, 0.8098], ["O", 0.7481, 0.5274, 0.7583], ["O", 0.6049, 0.8486, 0.7605], ["La", 0.7389, 0.9062, 0.6856], ["O", 0.1101, 0.7746, 0.5965], ["O", 0.2186, 0.7637, 0.6481], ["O", 0.3365, 0.8982, 0.9709], ["O", 0.5366, 0.3212, 0.7094], ["O", 0.3933, 0.3833, 0.7688], ["O", 0.1088, 0.2911, 0.599], ["O", 0.3005, 0.8823, 0.7132], ["Ca", 0.6908, 0.0883, 0.8638], ["La", 0.2453, 0.6824, 0.9377], ["O", 0.3702, 0.6379, 0.9651], ["La", 0.6899, 0.6148, 0.6217], ["La", 0.8307, 0.4125, 0.9387], ["O", 0.3635, 0.1803, 0.6009], ["O", 0.7009, 0.086, 0.8147]]}, "definitions": "The barrier for holes is the channel's valence edge less the insulator's, and that for electrons is the insulator's conduction edge less the channel's. By our own rule, the glass's valence edge passes over one filled level for every 20 anions, which in oxides usually puts it 0.2 to 0.7 eV under the highest, and with nitrogen can put it further. Its conduction edge passes over up to as many empty levels that are spread over fewer than ten atoms.", "run_times": ["r²SCAN and HSE06 on the channel's crystal (4 atoms): 11 s on 16 vCPUs (Intel Xeon).", "melt, quench and vibrations of the glass with PET-MAD, 6 runs (93 atoms): 1,670 to 1,795 s each on 4 vCPUs (AMD EPYC).", "r²SCAN relaxation of the glass in the DFT code, 6 runs (93 atoms): 299 to 1,258 s each on 16 vCPUs (AMD EPYC, Intel Xeon).", "levels of the glass in the DFT code, once with HSE06 and twice with dielectric-dependent PBE0, 6 runs (93 atoms): 325 to 815 s each on 16 vCPUs (AMD EPYC, Intel Xeon).", "melt and quench of the insulator on the channel with PET-MAD, 10 runs (275 atoms): 1,062 to 3,047 s each on 16 vCPUs (AMD EPYC).", "r²SCAN relaxation of the stack in the DFT code, 10 runs (365 atoms): 482 to 2,438 s each on 16 vCPUs (AMD EPYC, Intel Xeon)."]}